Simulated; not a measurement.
{"formula": "CaAgAu4", "space_group": "F-43m", "property": "Bader charges", "method": {"name": "r²SCAN, with Bader's analysis of the density", "program": "our DFT code", "known_error": "In our tests on over 100 crystals, our DFT code's and VASP's mean charges of an element differed by 0.01 e in the median, and by about 0.3 e at most, in perchlorates, where our DFT code's match a calculation with all the electrons."}, "notes": ["A Bader charge is not an oxidation state: in a salt it's usually smaller, and in an alloy it also counts how the atoms share the space.", "Our own script averages the atoms' charges, and gives any maximum of the density on a bond between two like atoms of a non-metal or metalloid to those atoms.", "Electrons between the atoms, as in an electride, count as an atom's unless the density has a maximum there.", "The values leave out spin–orbit coupling."], "structure": {"cell": {"a": 7.805}, "sites": [["Ca", "4a", 0, 0, 0], ["Ag", "4c", 0.25, 0.25, 0.25], ["Au", "16e", 0.6246, 0.6246, 0.6246]], "relaxed_in": "r²SCAN", "starting_structure": "a calculated one from the Open Quantum Materials Database"}, "values": {"mean_charges_e": {"Ca": 1.48, "Ag": 0.03, "Au": -0.38}, "mean_basin_volumes_Å3": {"Ca": 13.4, "Ag": 21.1, "Au": 21.1}}, "ground_state": {"method": "r²SCAN", "program": "our DFT code", "energy_above_hull_meV_per_atom": 12, "magnetic_order": "none"}, "run_times": {"this_property": ["Our DFT code, r²SCAN single point with Bader charges (6 atoms, 9×9×9 k-mesh): 12 s on 4 vCPUs (AMD EPYC)."]}}